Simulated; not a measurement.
{"formula": "Zr2FePdSb2", "space_group": "I-42d", "property": "Seebeck coefficient against doping and temperature", "of": {"carriers": "holes"}, "method": {"name": "Boltzmann equation at a constant relaxation time, on r²SCAN's bands with spin–orbit coupling", "program": "The DFT code and BoltzTraP2 26.3.1", "known_error": "In our tests on 18 doped crystals with gaps under 1 eV in r²SCAN, it missed 76 measured coefficients by 24 μV/K in the median, and nine in ten by under 100."}, "notes": ["BoltzTraP2 interpolated the bands from 101 k-points that symmetry leaves distinct, and misses further points near the edges by about 2 meV.", "In an intermetallic compound of a transition metal, HSE06 can make the gap far too wide.", "Each mass is that of one parabolic band with as many holes and the same conductivity or Seebeck coefficient. Those are of the holes alone, and count the undoped crystal's own among them.", "The values without an axis are for grains of all orientations side by side.", "While one sign of carrier conducts, the coefficient depends on how the relaxation time changes with energy, and not on its length. The second set of values has scattering in proportion to the density of states, which in doped crystals missed measurements by more, nearly always falling short, and sometimes had the wrong sign.", "Doping only moves the Fermi level in the static crystal's bands, which is crude at 10²¹ per cm³. Phonon drag and polarons are left out, and whether the crystal can be so doped or so heated isn't calculated."], "caution": "Some of these results are doubtful; see the notes after them.", "values": {"net_doping_per_cm3": [1e+18, 1e+19, 1e+20, 1e+21], "seebeck_coefficient_microvolt_per_K": {"300 K": [705, 507, 312, 137], "600 K": [767, 595, 397, 205], "900 K": [-1, 483, 435, 241]}, "seebeck_coefficient_with_scattering_by_density_of_states_microvolt_per_K": {"300 K": [637, 440, 250, 93], "600 K": [621, 540, 344, 160], "900 K": [-368, 137, 386, 202]}, "seebeck_coefficient_by_axis_microvolt_per_K": {"a": {"300 K": [707, 509, 314, 138], "600 K": [772, 595, 397, 204], "900 K": [68, 506, 434, 239]}, "c": {"300 K": [657, 459, 266, 120], "600 K": [662, 598, 404, 229], "900 K": [-419, 151, 462, 281]}}, "conductivity_over_relaxation_time_1e18_per_ohm_m_s": {"300 K": [0.015, 0.15, 1.5, 15], "600 K": [0.014, 0.14, 1.4, 14], "900 K": [0.094, 0.15, 1.3, 12]}, "conductivity_over_relaxation_time_by_axis_1e18_per_ohm_m_s": {"a": {"300 K": [0.021, 0.21, 2.1, 21], "600 K": [0.02, 0.2, 2.0, 20], "900 K": [0.12, 0.21, 1.8, 17]}, "c": {"300 K": [0.0023, 0.023, 0.22, 1.6], "600 K": [0.0019, 0.018, 0.17, 1.6], "900 K": [0.04, 0.03, 0.18, 1.7]}}, "undoped_seebeck_coefficient_microvolt_per_K": {"600 K": -143, "900 K": -99}, "undoped_seebeck_coefficient_with_scattering_by_density_of_states_microvolt_per_K": {"600 K": -605, "900 K": -404}, "undoped_seebeck_coefficient_by_axis_microvolt_per_K": {"a": {"600 K": -41, "900 K": -32}, "c": {"600 K": -663, "900 K": -458}}, "undoped_conductivity_over_relaxation_time_1e18_per_ohm_m_s": {"600 K": 0.0034, "900 K": 0.096}, "undoped_conductivity_over_relaxation_time_by_axis_1e18_per_ohm_m_s": {"a": {"600 K": 0.0042, "900 K": 0.12}, "c": {"600 K": 0.0017, "900 K": 0.045}}, "undoped_carriers_of_each_sign_per_cm3": {"600 K": 9.3e+16, "900 K": 2.9e+18}, "fermi_level_below_the_valence_band_top_eV": {"300 K": [-0.14, -0.08, -0.02, 0.06], "600 K": [-0.35, -0.23, -0.11, 0.03], "900 K": [-0.47, -0.39, -0.21, -0.02]}, "conductivity_mass_in_electron_masses": {"300 K": [1.9, 1.9, 1.9, 1.9], "600 K": [2.0, 2.0, 2.0, 2.1], "900 K": [2.2, 2.2, 2.2, 2.3]}, "seebeck_mass_in_electron_masses": {"300 K": [5.1, 5.1, 5.2, 5.4], "600 K": [5.1, 5.1, 5.1, 5.0], "900 K": [4.6, 4.6, 4.6, 4.5]}, "highest_power_factor_over_relaxation_time_1e10_W_per_m_K2_s": {"300 K": 27, "600 K": 57, "900 K": 71}, "doping_at_that_power_factor_per_cm3": {"300 K": 1e+21, "600 K": 1e+21, "900 K": 1e+21}, "seebeck_coefficient_at_that_power_factor_microvolt_per_K": {"300 K": 137, "600 K": 205, "900 K": 241}, "gap_of_these_bands_eV": 0.85}, "structure": {"cell": {"a": 6.241, "c": 12.358}, "sites": [["Zr", "8d", 0.2376, 0.25, 0.125], ["Fe", "4a", 0, 0, 0], ["Pd", "4b", 0, 0, 0.5], ["Sb", "8d", 0.7644, 0.25, 0.125]], "relaxed_in": "r²SCAN", "starting_structure": "a calculated one from the Open Quantum Materials Database"}, "ground_state": {"method": "r²SCAN", "program": "dft", "energy_above_hull_meV_per_atom": 0, "magnetic_order": "none"}, "notes_on_the_results": {"notes": ["The undoped crystal's own electrons and holes change the coefficient by 10 μV/K or more up to 10¹⁸ per cm³ at 600 K and up to 10¹⁹ at 900 K, and the second set's often at heavier doping and lower temperature too. Those values, of which some even have their sign reversed, hang on the gap, and on giving electrons and holes the same relaxation time. HSE06 gives these bands a gap of 1.12 eV.", "The bands have a gap of 0.85 eV, against a gap of 0.86 eV without spin–orbit coupling.", "Within 0.3 eV of their top, the valence bands have maxima at the zone-boundary point k = (0.5, 0.5, 0) (2 valleys), at the zone-boundary point k = (0.5, 0.5, 0) (2 valleys, 0.02 eV lower), at the zone-boundary point k = (0.5, 0.5, 0.5) (2 valleys, 0.06 eV lower), at Γ (one valley, 0.09 eV lower) and further off at other points. Here k is in the reciprocal axes of the conventional cell. Valleys with a barrier of under 15 meV between them count as one.", "The undoped values hang on the gap, and the coefficient above all on the assumption that electrons and holes have the same relaxation time. At 600 K they hold only for a perfect crystal, since a real one's defects can outnumber so few carriers. At 300 K the gap is too wide for the sums to give them.", "The highest power factor is sought among the dopings of 10¹⁷ to 10²¹ per cm³ that give the coefficient the carriers' own sign, and leave the Fermi level within 0.5 eV of the gap. At 300, 600 and 900 K it is still rising at one of those limits.", "The remaining notes are on the crystal's structure and ground state.", "Without spin–orbit coupling, a narrow gap in r²SCAN of a compound of Sb, Te, Hg or Tl can be too wide as well as too narrow."]}, "run_times": {"this_property": ["r²SCAN+SOC single point with band energies, 3 runs (12 atoms, 75 k-points): from 17 s (bands at 11 k-points) to 64 s (bands at 106 k-points) on 16 vCPUs (AMD EPYC), summing to 1.7 min.", "BoltzTraP2, band interpolation and Boltzmann transport (12 atoms, 36 bands, 101 irreducible k-points): 9 s on 4 vCPUs (Intel Xeon).", "BoltzTraP2, band interpolation and search for valleys (12 atoms, 36 bands, 101 irreducible k-points): 3 s on 4 vCPUs (Intel Xeon).", "Together these used 28 vCPU-minutes."]}}